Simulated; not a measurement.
{"material": "amorphous SiO₂/largely crystalline HfO₂ with an oxide layer of 50% Li and 50% Nb", "family": "dipole layers between amorphous silica and largely crystalline hafnia", "design": {"dopant": "Li", "codopant": "Nb", "share": 50}, "added_cations_1e14_per_cm2": {"Li": 3.63, "Nb": 3.63}, "method": "Learned potentials made this structure. NEP89 quenched the two films, and PET-MAD relaxed them, and then, with every mass set to 25 u, melted the middle of the stack at 5000 K, held it at 3200 K for 4.5 ps, cooled it to 1400 K in 9 ps and then to 100 K, and relaxed it. r²SCAN at 500 eV (PAW, Γ point, dipole correction) then relaxed it for up to 12 steps, towards 0.12 eV/Å. Atoms tagged 0 stayed where the potentials put them, and those tagged 2 moved as one body. The undoped stacks' and crystalline oxides' values were calculated beforehand in the DFT code, with the same PAW files. A threshold shift is the vacuum step of a blank, which is the same stack with a layer of HfO₂, less this stack's.", "check_against_measurements": "This method missed its check: for six elements, differences between mean shifts were 0.32 V off, where 0.25 was allowed and predicting no change gives 0.44. That supports a large change's direction, and not its size. The other quantities are unchecked. No measured shift was compared for Li. No measured shift was compared for Nb.", "limits": "There is no silicon channel, gate metal or fixed charge, and the layer was put at the interface by hand. The potentials have no explicit long-range electrostatics. PET-MAD's energies favour large dipoles more than r²SCAN's do, so it probably exaggerates differences between layers. The slab's free faces can set its gap. The melt's height is fixed by an assumed volume for each oxide, which the added thickness mostly repeats.", "note": "This is one small glass. Its step scatters from glass to glass by 0.6 to 1.2 V, depending on the layer, so only the mean of many is a prediction. A state's shares are as the DFT code divides it among the atoms, and another division would give other shares.", "zero_of_the_shifts": "The blank only adds HfO₂ to HfO₂, which should shift nothing, yet its vacuum step lies 0.26 ± 0.05 V from that of the stack with no layer, for an unknown cause. So the zero of these shifts is unsure by about that much, and those from the blank were mostly more negative than the measured ones.", "threshold_shift_of_all_cells_V": {"mean": -0.575, "standard_error": 0.079, "cells": 125, "mean_from_the_stack_with_no_layer": -0.315}, "r2SCAN": {"vacuum_step_hafnia_less_silica_eV": -1.999, "slab_gap_eV": 1.712, "highest_filled_state_shares": {"O": 0.94, "Si": 0.04, "Hf": 0.0, "Li": 0.02, "Nb": 0.0}, "lowest_empty_state_shares": {"O": 0.32, "Si": 0.0, "Hf": 0.06, "Li": 0.0, "Nb": 0.62}, "threshold_shift_V": 0.48, "largest_force_left_eV_per_angstrom": 0.095, "dopants": {"Li": {"effective_coordination_number": 2.72, "oxygen_bond_angstrom": 1.895, "share_of_its_oxygens_on_Si": 0.83, "share_of_its_oxygens_on_Hf": 0.42}, "Nb": {"effective_coordination_number": 4.63, "oxygen_bond_angstrom": 1.91, "share_of_its_oxygens_on_Si": 0.16, "share_of_its_oxygens_on_Hf": 0.79}}, "Si_O_Si_bridges": 40, "oxygens_on_one_Si": 15, "O_O_bonds": 0}, "structure_from_the_learned_potentials": {"cell_angstrom": [10.5, 10.5, 29.0], "elements": "O Si O Si O O O Si O O Si Si O O Si Si O Si O Si O O O O O O Si O O Si Si O Si O O O O O O O O O Si O Si Si Si Si O O O O O O O O Si Si O O O O Si Si O O Si O O O O Si O O Hf O Hf O O O O O O O Hf Hf O Hf O O O O O O O O O O O Hf O Hf O O O Hf Hf O Hf O Hf O O O O Hf O O O O O Hf Hf Hf O Hf O Hf O O O O O Hf Hf O Hf Hf Hf O Hf O Hf O O O O O O Li O Nb O O Nb Li Nb Li Nb O O O O Li", "tags": "10011010111001110001011000111001110010000001100101111000100010110011111012112111111111122212211122222221211122212221212122211111222121122221112211111111111111111111", "positions_angstrom": [[4.17, 8.386, 11.614], [8.084, 5.656, 6.701], [2.458, 1.23, 7.897], [0.916, 2.112, 13.817], [4.266, 6.373, 10.029], [4.621, 7.228, 5.606], [2.214, 2.941, 9.992], [8.967, 0.831, 7.285], [9.039, 4.44, 16.184], [6.66, 8.53, 11.023], [2.077, 1.77, 11.104], [7.81, 8.662, 6.902], [7.625, 8.585, 8.536], [5.639, 2.565, 12.557], [3.436, 6.943, 11.312], [8.0, 8.486, 10.125], [8.011, 5.58, 8.329], [2.859, 3.557, 5.868], [8.404, 7.239, 6.374], [10.461, 4.482, 15.455], [5.014, 1.647, 7.344], [0.2, 5.942, 14.807], [8.362, 0.79, 15.842], [6.356, 9.006, 6.27], [0.539, 3.223, 8.066], [4.599, 8.04, 8.069], [5.21, 1.555, 11.351], [8.895, 5.034, 12.885], [1.437, 2.444, 20.015], [5.016, 5.669, 6.02], [3.93, 6.607, 8.496], [9.227, 9.52, 10.575], [1.245, 7.381, 9.33], [4.473, 3.596, 14.592], [9.648, 1.973, 6.337], [4.716, 5.544, 7.598], [1.01, 0.599, 10.667], [10.43, 6.488, 9.053], [6.643, 5.344, 5.936], [5.637, 10.237, 8.859], [2.336, 6.854, 8.253], [2.965, 3.714, 7.479], [6.07, 1.26, 8.491], [5.741, 0.131, 11.901], [5.684, 2.553, 14.203], [10.417, 3.417, 6.547], [4.815, 8.59, 6.54], [1.177, 7.234, 15.037], [9.85, 0.458, 8.58], [8.489, 6.989, 10.536], [2.721, 1.966, 17.784], [8.75, 2.376, 11.946], [1.891, 7.19, 10.824], [3.967, 4.629, 5.273], [7.546, 1.38, 7.843], [0.984, 8.976, 9.145], [5.586, 9.052, 12.147], [3.644, 0.997, 6.755], [3.87, 9.921, 6.325], [9.304, 4.615, 6.316], [3.59, 1.28, 11.323], [1.226, 3.705, 5.564], [9.038, 5.84, 9.548], [8.934, 3.893, 11.825], [8.76, 9.914, 6.498], [3.258, 1.998, 5.508], [0.047, 10.154, 9.758], [7.051, 3.131, 14.883], [5.837, 2.1, 9.936], [10.452, 3.289, 14.366], [0.241, 8.319, 14.298], [2.073, 2.758, 8.432], [2.657, 6.888, 14.487], [3.187, 9.06, 21.905], [10.013, 6.344, 19.635], [6.747, 7.415, 18.175], [1.434, 7.946, 22.191], [1.483, 7.438, 19.797], [1.418, 10.412, 19.677], [4.879, 0.026, 19.678], [1.238, 4.245, 16.427], [8.394, 7.74, 20.095], [4.825, 2.442, 20.089], [3.525, 5.786, 12.388], [3.14, 1.05, 19.562], [1.098, 8.974, 18.218], [1.639, 7.693, 16.557], [10.185, 0.033, 23.293], [8.434, 4.13, 23.72], [4.933, 4.13, 23.727], [5.457, 9.116, 16.475], [8.436, 1.324, 23.668], [1.437, 9.384, 23.717], [5.002, 7.739, 20.138], [3.144, 9.812, 17.903], [8.279, 8.81, 16.24], [10.184, 9.06, 21.904], [8.434, 9.382, 23.719], [4.934, 6.573, 23.67], [3.186, 5.28, 23.296], [10.182, 1.283, 21.709], [3.187, 0.029, 23.296], [1.432, 6.574, 23.662], [4.968, 6.422, 15.511], [1.431, 1.326, 23.666], [9.752, 9.975, 14.94], [3.736, 7.926, 15.934], [6.808, 2.405, 17.858], [6.685, 0.031, 23.296], [3.187, 3.81, 21.905], [8.433, 2.695, 22.194], [8.413, 2.043, 20.091], [6.681, 3.811, 21.906], [3.186, 1.283, 21.714], [4.935, 9.381, 23.723], [3.445, 6.302, 19.555], [6.679, 6.534, 21.714], [0.783, 10.251, 16.528], [6.682, 9.062, 21.904], [2.868, 4.657, 18.656], [10.184, 6.532, 21.709], [8.433, 7.946, 22.193], [6.683, 5.279, 23.298], [8.182, 2.615, 16.526], [0.328, 4.697, 19.114], [10.205, 1.254, 19.541], [5.237, 5.238, 19.623], [6.665, 9.944, 15.019], [1.438, 4.132, 23.719], [3.186, 6.534, 21.712], [4.938, 1.324, 23.672], [9.701, 9.951, 18.671], [8.436, 6.571, 23.663], [2.583, 0.535, 16.145], [6.49, 1.444, 19.547], [10.186, 3.808, 21.904], [4.935, 7.943, 22.195], [1.436, 2.694, 22.192], [10.186, 5.28, 23.292], [9.965, 7.545, 18.021], [5.124, 8.97, 18.465], [8.234, 5.215, 19.523], [4.934, 2.693, 22.196], [6.683, 1.285, 21.712], [2.121, 1.904, 14.841], [1.476, 2.548, 12.372], [5.508, 1.058, 14.812], [3.865, 7.35, 17.938], [0.044, 0.763, 13.674], [7.632, 4.827, 14.263], [9.246, 4.457, 10.343], [1.467, 3.549, 18.158], [5.768, 8.704, 13.692], [7.054, 10.032, 18.652], [8.307, 8.695, 18.084], [5.185, 8.822, 9.622], [4.546, 5.418, 14.003], [9.604, 6.707, 13.264], [6.743, 6.245, 19.716], [3.214, 9.617, 15.033], [8.216, 9.81, 13.706], [6.138, 5.484, 13.294], [10.196, 2.331, 17.851], [8.854, 0.614, 12.377]]}, "structure_after_r2SCAN": {"cell_angstrom": [10.5, 10.5, 29.0], "elements": "O Si O Si O O O Si O O Si Si O O Si Si O Si O Si O O O O O O Si O O Si Si O Si O O O O O O O O O Si O Si Si Si Si O O O O O O O O Si Si O O O O Si Si O O Si O O O O Si O O Hf O Hf O O O O O O O Hf Hf O Hf O O O O O O O O O O O Hf O Hf O O O Hf Hf O Hf O Hf O O O O Hf O O O O O Hf Hf Hf O Hf O Hf O O O O O Hf Hf O Hf Hf Hf O Hf O Hf O O O O O O Li O Nb O O Nb Li Nb Li Nb O O O O Li", "tags": "10011010111001110001011000111001110010000001100101111000100010110011111012112111111111122212211122222221211122212221212122211111222121122221112211111111111111111111", "positions_angstrom": [[4.162, 8.485, 11.512], [8.084, 5.656, 6.701], [2.458, 1.23, 7.897], [0.852, 2.143, 13.88], [4.242, 6.371, 10.044], [4.621, 7.228, 5.606], [2.179, 2.904, 10.009], [8.967, 0.831, 7.285], [8.842, 4.298, 16.134], [6.667, 8.55, 11.054], [2.071, 1.71, 11.105], [7.81, 8.662, 6.902], [7.625, 8.585, 8.536], [5.516, 2.578, 12.577], [3.427, 7.028, 11.298], [7.988, 8.486, 10.121], [8.011, 5.58, 8.329], [2.859, 3.557, 5.868], [8.404, 7.239, 6.374], [10.301, 4.486, 15.504], [5.014, 1.647, 7.344], [-0.109, 6.026, 15.034], [8.1, 0.797, 16.042], [6.356, 9.006, 6.27], [0.539, 3.223, 8.066], [4.599, 8.04, 8.069], [5.19, 1.557, 11.339], [8.775, 5.099, 12.912], [1.117, 2.463, 20.197], [5.016, 5.669, 6.02], [3.93, 6.607, 8.496], [9.224, 9.496, 10.568], [1.243, 7.385, 9.322], [4.285, 3.608, 14.586], [9.648, 1.973, 6.337], [4.716, 5.544, 7.598], [0.981, 0.567, 10.684], [10.43, 6.488, 9.053], [6.643, 5.344, 5.936], [5.637, 10.237, 8.859], [2.336, 6.854, 8.253], [2.965, 3.714, 7.479], [6.07, 1.26, 8.491], [5.783, 0.172, 11.93], [5.477, 2.537, 14.22], [10.417, 3.417, 6.547], [4.815, 8.59, 6.54], [0.89, 7.295, 15.222], [9.85, 0.458, 8.58], [8.455, 6.985, 10.528], [2.439, 1.993, 17.979], [8.676, 2.453, 12.02], [1.878, 7.209, 10.82], [3.967, 4.629, 5.273], [7.546, 1.38, 7.843], [0.984, 8.976, 9.145], [5.567, 9.096, 12.133], [3.644, 0.997, 6.755], [3.87, 9.921, 6.325], [9.304, 4.615, 6.316], [3.589, 1.21, 11.266], [1.226, 3.705, 5.564], [9.034, 5.849, 9.549], [8.872, 3.964, 11.852], [8.76, 9.914, 6.498], [3.258, 1.998, 5.508], [0.029, 10.139, 9.755], [6.818, 3.075, 14.982], [5.832, 2.104, 9.939], [10.541, 3.491, 14.265], [-0.022, 8.397, 14.478], [2.073, 2.758, 8.432], [2.347, 6.906, 14.655], [2.864, 9.045, 22.09], [9.701, 6.367, 19.815], [6.44, 7.432, 18.34], [1.112, 7.931, 22.375], [1.169, 7.459, 19.996], [1.102, 10.434, 19.866], [4.59, 0.042, 19.859], [0.979, 4.236, 16.592], [8.07, 7.757, 20.276], [4.513, 2.45, 20.276], [3.523, 6.009, 12.503], [2.843, 1.055, 19.75], [0.784, 9.01, 18.395], [1.349, 7.739, 16.747], [9.863, 0.018, 23.478], [8.111, 4.115, 23.904], [4.61, 4.115, 23.912], [5.186, 9.142, 16.625], [8.114, 1.309, 23.853], [1.114, 9.369, 23.902], [4.69, 7.766, 20.313], [2.856, 9.846, 18.128], [8.015, 8.837, 16.397], [9.862, 9.045, 22.089], [8.111, 9.367, 23.904], [4.612, 6.558, 23.855], [2.864, 5.265, 23.48], [9.859, 1.268, 21.894], [2.864, 0.014, 23.481], [1.109, 6.559, 23.847], [4.763, 6.472, 15.608], [1.108, 1.311, 23.851], [9.523, 10.07, 15.096], [3.46, 7.893, 16.087], [6.477, 2.392, 18.009], [6.362, 0.016, 23.48], [2.865, 3.795, 22.089], [8.11, 2.68, 22.378], [8.099, 2.056, 20.276], [6.358, 3.796, 22.091], [2.864, 1.268, 21.898], [4.613, 9.366, 23.908], [3.119, 6.338, 19.724], [6.357, 6.519, 21.898], [0.519, 10.302, 16.723], [6.36, 9.047, 22.088], [2.54, 4.68, 18.875], [9.862, 6.517, 21.894], [8.111, 7.931, 22.378], [6.361, 5.264, 23.482], [7.863, 2.602, 16.673], [-0.004, 4.728, 19.264], [9.893, 1.268, 19.723], [4.911, 5.267, 19.811], [6.398, 9.912, 15.112], [1.115, 4.117, 23.904], [2.863, 6.518, 21.897], [4.616, 1.309, 23.857], [9.391, 9.98, 18.833], [8.114, 6.556, 23.848], [2.329, 0.552, 16.354], [6.183, 1.461, 19.714], [9.863, 3.793, 22.089], [4.612, 7.928, 22.379], [1.114, 2.679, 22.377], [9.863, 5.265, 23.477], [9.661, 7.572, 18.204], [4.828, 8.995, 18.622], [7.916, 5.237, 19.698], [4.611, 2.678, 22.381], [6.361, 1.27, 21.897], [1.957, 1.892, 15.008], [1.525, 2.4, 12.444], [5.289, 1.031, 14.811], [3.57, 7.363, 18.097], [-0.174, 0.886, 13.86], [7.592, 4.682, 14.334], [9.245, 4.481, 10.373], [1.154, 3.559, 18.334], [5.62, 8.718, 13.69], [6.754, 10.054, 18.814], [8.002, 8.713, 18.232], [5.163, 8.831, 9.623], [4.482, 5.453, 14.08], [9.387, 6.783, 13.398], [6.421, 6.262, 19.886], [2.965, 9.621, 15.255], [8.012, 9.878, 13.862], [6.104, 5.461, 13.474], [9.915, 2.349, 18.042], [8.703, 0.725, 12.532]]}, "run_times": ["melt and quench of 2 cells with the learned potential PET-MAD, 64 runs (164 atoms): 2,127 to 5,883 s each on 4 vCPUs (AMD EPYC, Intel Xeon).", "r²SCAN relaxation, 125 runs (164 atoms): 100 to 627 s each on 16 vCPUs (AMD EPYC, Intel Xeon).", "HSE06 single point, 4 runs (164 atoms): 667 to 823 s each on 16 vCPUs (AMD EPYC, Intel Xeon)."]}